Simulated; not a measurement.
{"formula": "Tb4FeGa12", "space_group": "Im-3m", "property": "surface energy and work function", "of": {"face": "(1 1 0)", "terminations": ["half a plane of Ga, with Tb2Ga2 at 1.27 Å beneath it as cut", "half a plane of Ga, with 2 Ga at 0.24 Å and Tb2FeGa2 at 1.75 Å beneath it as cut"]}, "method": {"name": "r²SCAN on a slab", "program": "our DFT code", "known_error": "In our r²SCAN tests on four faces of Fe and Ni, work functions were 0.25 to 1.0 eV too low, and Fe's mean surface energy matched measurement; other magnets' are untested."}, "notes": ["The slab was started in the crystal's magnetic order, and no other was tried at the face.", "The surface stress is rough: in our test on one face of a metal, it went from 0.8 to 1.9 N/m with the mesh and the thickness.", "The moments are sizes, for each element's outermost atoms, however deep those lie. Each is within a sphere whose radius is about 0.4 of its atom's shortest bond, so a change in that bond at the face changes the value by that alone.", "The cut leaves half of one plane on each side, and a face that ends in a whole plane can have very different values.", "The cut breaks 23.2 Tb–Ga (3.02 to 3.04 Å), 19.3 Ga–Ga (2.79 to 3.02 Å) and 1.9 Fe–Ga (2.48 Å) bonds per nm², for the two new faces together.", "The slab's two sides differ, so its energy and stress are their means, and any pair of numbers is in the order of the terminations.", "The slab is bare and stoichiometric. A learned potential (PET-OMat) chose its cut and starting positions, from which r²SCAN relaxed it, with its middle held. A reconstruction may have been missed, and no other thickness was tried.", "The remaining notes are on the crystal's structure and ground state.", "Tb is calculated as trivalent, with its 4f electrons held in the core, so their moment and levels are left out. Its PAW file is pslibrary's, regenerated with an added f projector that was set by agreement with VASP.", "r²SCAN puts the magnetic metals Cr, Fe and Co too low in energy beside many of their compounds, so one that has been made can seem unstable, most of all where that element is among its competing phases.", "r²SCAN can give a metal moments that are too large, or that the real one lacks, and can choose the wrong order."], "values": {"mean_surface_energy_J_per_m2": 1.24, "work_function_eV": [3.92, 4.2], "mean_tensile_surface_stress_averaged_over_directions_N_per_m": 0.7, "outer_atoms_move_out_from_slab_middle_A": [{"Ga": -0.21}, {"Ga": -0.31}], "moment_within_spheres_of_topmost_atoms_μB": [{"Fe": 2.54}, {"Fe": 2.4}], "their_moment_within_spheres_in_the_crystal_μB": [{"Fe": 2.39}, {"Fe": 2.39}]}, "structure": {"cell": {"a": 8.552}, "sites": [["Tb", "8c", 0.25, 0.25, 0.25], ["Fe", "2a", 0, 0, 0], ["Ga", "12d", 0.25, 0, 0.5], ["Ga", "12e", 0.2897, 0, 0]], "relaxed_in": "r²SCAN", "starting_structure": "a measured one from the Crystallography Open Database", "slab": {"atoms": 68, "thickness_A": 12.1, "surface_cell": {"a": 8.55, "b": 12.09, "gamma": 90.0}}}, "ground_state": {"method": "r²SCAN", "program": "our DFT code", "energy_above_hull_meV_per_atom": 9, "magnetic_order_without_4f_moments": "ferromagnetic"}, "notes_on_the_results": {"notes": ["Another cut of this face gives 1.3 J/m², as the mean of its two sides."]}, "run_times": {"this_property": ["The learned potential PET-OMat, first guess at the structure, which DFT may not use (17 atoms): 8 s on 4 vCPUs (AMD EPYC).", "The learned potential PET-OMat, screening and relaxations of candidate slabs, 4 runs: from 43 s (at most 96 atoms, 1 face) to 87 s (at most 96 atoms, 6 faces) on 16 vCPUs, summing to 4.7 min.", "Our DFT code, r²SCAN relaxation in a fixed cell, 5 runs (spin-polarised, cell with vacuum): from 1.8 min (34 atoms, 25 k-points, 6 steps) to 4.6 min (68 atoms, 15 k-points, 7 steps) on 16 vCPUs, summing to 17 min.", "Our DFT code, r²SCAN single point, 9 runs (spin-polarised): from 84 s (17 atoms, 704 k-points) to 9.7 min (85 atoms, 25 k-points, cell with vacuum) on 16 vCPUs, summing to 32 min.", "Together these used 14 vCPU-hours.", "These runs were for 5 cuts of its faces together."]}}